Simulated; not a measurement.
{"formula": "HoRuB2", "space_group": "Pnma", "property": "electric field gradients and quadrupole couplings", "method": {"name": "r²SCAN", "program": "our DFT code", "known_error": "In our tests on 74 crystals, 83 quadrupole couplings of various elements lay typically 10% from the measured ones, and within 25% four times in five, though small ones can be far off."}, "notes": ["The gradients are for atoms at rest. Vzz is the tensor's principal value of largest size. A coupling is the size of eQVzz/h, for the isotope's tabulated quadrupole moment Q (Stone, IAEA, INDC(NDS)-0833, 2021).", "In our tests on five metals of lanthanides with 4f in the core, each relaxed in both codes, our DFT code's and VASP's gradients at atoms other than the lanthanide and Pt differed by up to a quarter, and small ones and their asymmetries by more.", "Any hyperfine field from the 4f moments of Ho is left out.", "The remaining notes are on the crystal's structure and ground state.", "Ho is calculated as trivalent, with its 4f electrons held in the core, so their moment and levels are left out. Its PAW file is pslibrary's, regenerated with an added f projector that was set by agreement with VASP."], "caution": "Some of these results are doubtful; see the notes after them.", "values": {"sites": {"Ho": {"Vzz_1e21_V_per_m2": null}, "Ru": {"Vzz_1e21_V_per_m2": 6.38, "asymmetry": 0.79, "isotope": "101Ru", "quadrupole_coupling_size_MHz": 70.9, "highest_NQR_line_MHz": 19.4}, "B": {"Vzz_1e21_V_per_m2": 0.31, "asymmetry": 0.81, "Vzz_axis": "along a", "isotope": "11B", "quadrupole_coupling_size_MHz": 0.301, "highest_NQR_line_MHz": 0.166}}}, "structure": {"cell": {"a": 5.859, "b": 5.283, "c": 6.326}, "sites": [["Ho", "4c", 0.0098, 0.25, 0.1639], ["Ru", "4c", 0.182, 0.25, 0.6819], ["B", "8d", 0.1319, 0.584, 0.4612]], "relaxed_in": "r²SCAN", "starting_structure": "a calculated one from the Materials Project"}, "ground_state": {"method": "r²SCAN", "program": "our DFT code", "energy_above_hull_meV_per_atom": 0, "magnetic_order_without_4f_moments": "none"}, "notes_on_the_results": {"notes": ["In 10²¹ V/m², Vzz comes out as +8.6 (asymmetry 0.44) at Ho. That isn't given as a value, since the 4f electrons are frozen as a round shell, which leaves out their own gradient.", "By Löwdin's projections, B's p orbital along the axis of Vzz holds 0.84 electrons, and the two across it 0.88 each on average. These counts move charge from anions to cations, so they compare only between sites with like neighbours, and to about 0.03 electron. In our tests an imbalance of under 0.2 electron followed the gradient poorly.", "At Ru, a coarser mesh of k-points may change the gradient by up to a quarter, or by 0.04 × 10²¹ V/m² where it is small.", "Where the asymmetry is near 1, Vzz's sign and axis say little."]}, "run_times": {"this_property": ["Our DFT code, r²SCAN single point with electric field gradients, 2 runs (16 atoms): 10 s (448 k-points) and 15 s (1,008 k-points) on 16 vCPUs (AMD EPYC).", "Our DFT code, r²SCAN single point (16 atoms, 448 k-points): 13 s on 16 vCPUs (AMD EPYC).", "Together these used 10 vCPU-minutes."]}}